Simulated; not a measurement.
{"formula": "RbC4O3SF9", "space_group": "P2_1/c", "property": "Bader charges", "method": {"name": "r²SCAN+rVV10, with Bader's analysis of the density", "program": "our DFT code", "known_error": "In our tests on over 100 crystals, our DFT code's and VASP's mean charges of an element differed by 0.01 e in the median, and by about 0.3 e at most, in perchlorates, where our DFT code's match a calculation with all the electrons."}, "notes": ["Sites are numbered by element in the order of the structure's list, and are given only where an element's atoms differ by 0.05 e or more.", "A Bader charge is not an oxidation state: in a salt it's usually smaller, and in an alloy it also counts how the atoms share the space.", "Our own script averages the atoms' charges, and gives any maximum of the density on a bond between two like atoms of a non-metal or metalloid to those atoms.", "The remaining notes are on the crystal's structure and ground state.", "The gap of a halide in r²SCAN+rVV10 is typically 25 to 35% too narrow, by our tests."], "structure": {"cell": {"a": 4.917, "b": 5.778, "c": 32.759, "beta": 94.52}, "sites": [["Rb", "4e", 0.0822, 0.4619, 0.2122], ["C", "4e", 0.302, 0.2111, 0.5398], ["C", "4e", 0.296, 0.0752, 0.0685], ["C", "4e", 0.3901, 0.1287, 0.114], ["C", "4e", 0.4687, 0.5894, 0.6399], ["O", "4e", 0.1848, 0.5388, 0.7042], ["O", "4e", 0.3852, 0.248, 0.7878], ["O", "4e", 0.3871, 0.6746, 0.2965], ["S", "4e", 0.4714, 0.5435, 0.6961], ["F", "4e", 0.0387, 0.5043, 0.5666], ["F", "4e", 0.178, 0.0315, 0.5559], ["F", "4e", 0.1714, 0.2365, 0.0039], ["F", "4e", 0.1823, 0.2388, 0.1306], ["F", "4e", 0.2887, 0.7614, 0.6298], ["F", "4e", 0.282, 0.1601, 0.8688], ["F", "4e", 0.3938, 0.7278, 0.8847], ["F", "4e", 0.4417, 0.6534, 0.9662], ["F", "4e", 0.4591, 0.5877, 0.5541]], "relaxed_in": "r²SCAN+rVV10", "starting_structure": "a measured one from the Crystallography Open Database"}, "values": {"mean_charges_e": {"Rb": 0.92, "C": 1.43, "O": -1.4, "S": 3.48, "F": -0.66}, "charges_of_unlike_sites_e": {"C1": 1.97, "C2": 1.31, "C3": 1.28, "C4": 1.17}, "mean_basin_volumes_Å3": {"Rb": 25.0, "C": 3.8, "O": 16.5, "S": 4.8, "F": 14.5}}, "ground_state": {"method": "r²SCAN+rVV10", "program": "our DFT code", "energy_above_hull_meV_per_atom": 146, "magnetic_order": "none"}, "notes_on_the_results": {"notes": ["The basins leave out 3% of the cell, where the density is under 0.001 electrons per bohr³.", "The remaining notes are on the crystal's structure and ground state.", "Its volume ends 5% smaller than in the measured structure from which it began. The calculation leaves out thermal and zero-point expansion."]}, "run_times": {"this_property": ["Our DFT code, r²SCAN+rVV10 single point with Bader charges (72 atoms, 48 k-points): 84 s on 16 vCPUs (Intel Xeon)."]}}